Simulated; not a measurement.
{"formula": "La2Zn2SbAsO2", "space_group": "P4mm", "property": "relaxed structure and formation energy", "method": {"name": "r²SCAN", "program": "dft", "known_error": "On compounds other than oxides and halides in our tests, it missed measured formation enthalpies by 0.06 eV per atom and volumes by 1.6% on average. Its competing phases and elements may have used any of our builds. Put on one zero, their energies agreed within 0.13 meV per atom in nine of ten, but about one magnetic run in fifty ended in another state."}, "notes": ["A learned potential took the relaxation's first steps, and DFT finished it. No distortion of lower symmetry was looked for, except any that an order of spins or orbitals brings, so the crystal may be unstable against one.", "The values with spin–orbit coupling rest on a further run, with no atom moved. All the others leave it out.", "The hull is built from a list of measured and predicted phases of these elements, in the same method. Most of those were relaxed by a learned potential and then loosely by DFT, which in a few left the potential's cell as it was.", "A label such as La1 counts that element's sites, in the structure's order.", "Our list of phases has no other structure of this formula, so none was compared.", "Its two gaps alone don't show whether spin–orbit coupling has inverted the bands.", "With spin–orbit coupling a gap in r²SCAN is usually too narrow, unless the bands are inverted, so it needn't be nearer the real one than the gap without."], "caution": "Some of these results are doubtful; see the notes after them.", "structure": {"cell": {"a": 4.158, "c": 9.367}, "sites": [["La", "1a", 0, 0, 0], ["La", "1b", 0.5, 0.5, 0.2537], ["Zn", "2c", 0.5, 0, 0.6485], ["Sb", "1a", 0, 0, 0.4647], ["As", "1b", 0.5, 0.5, 0.8113], ["O", "2c", 0.5, 0, 0.1279]], "relaxed_in": "r²SCAN", "before_relaxation": {"source": "a calculated one from the Open Quantum Materials Database", "space_group": "P4mm", "cell": {"a": 4.162, "c": 9.368}, "sites": [["La", "1a", 0, 0, 0], ["La", "1b", 0.5, 0.5, 0.2537], ["Zn", "2c", 0.5, 0, 0.6489], ["Sb", "1a", 0, 0, 0.4615], ["As", "1b", 0.5, 0.5, 0.8151], ["O", "2c", 0.5, 0, 0.1278]]}}, "values": {"formation_energy_eV_per_atom": -2.008, "energy_above_hull_meV_per_atom": 7, "cohesive_energy_eV_per_atom": 4.75, "band_gap_eV": 0.46, "gap_is_direct": true, "least_direct_gap_eV": 0.46, "density_g_per_cm3": 6.54, "volume_Å3_per_atom": 20.24, "magnetic_order": "none", "formation_energy_with_spin_orbit_eV_per_atom": -2.009, "band_gap_with_spin_orbit_eV": 0.29, "least_direct_gap_with_spin_orbit_eV": 0.29, "dimensions_of_bonding": 3, "is_polar": true, "nearest_neighbours_Å": {"La–O": 2.39, "Zn–As": 2.58, "Zn–Sb": 2.7}, "neighbours": {"La1": "4 O at 2.40 Å, 4 As at 3.43 Å and 4 La at 3.78 Å", "La2": "4 O at 2.39 Å, 4 Sb at 3.54 Å and 4 La at 3.78 Å", "Zn": "2 As at 2.58 Å, 2 Sb at 2.70 Å and 4 Zn at 2.94 Å", "Sb": "4 Zn at 2.70 Å and 4 La at 3.54 Å", "As": "4 Zn at 2.58 Å and 4 La at 3.43 Å", "O": "4 La (2 at 2.39 and 2 at 2.40 Å)"}, "shortest_distances_of_other_pairs_Å": {"La–Zn": 3.89}, "lowest_mixture_of_other_formulas": [{"formula": "LaZnAsO", "space_group": "P4/nmm", "share_of_atoms": 0.5, "formation_energy_eV_per_atom": -2.086, "structure_is_from": "the Materials Project"}, {"formula": "LaZnSbO", "space_group": "P4/nmm", "share_of_atoms": 0.5, "formation_energy_eV_per_atom": -1.945, "structure_is_from": "the Materials Project"}], "energy_above_that_mixture_meV_per_atom": 7}, "notes_on_the_results": {"notes": ["With a gap as narrow as this crystal's, r²SCAN can put the wrong valley lowest, as it does in Ge.", "Through its 4 As and 4 O, La1 shares faces with 4 La, edges with 4 La, and corners with 4 La. Through its 4 O, La2 shares edges with 4 La, and corners with 4 La (La–O–La 121°). That count leaves out Zn and Sb.", "The formation energy is relative to double hcp La, hcp Zn, rhombohedral Sb, black As (not its usual form) and O₂ molecules.", "No moments survive from a start with parallel spins.", "The band gap is direct, at Γ.", "In r²SCAN, a gap as narrow as this crystal's is often half the real one, or less."]}, "run_times": {"relaxation_and_ground_state": ["The learned potential PET-MAD, first guess at the structure, which DFT may not use (8 atoms): 10 s on 4 vCPUs (Intel Xeon).", "r²SCAN single point, 3 runs (8 atoms): from 12 s (72 k-points) to 14 s (256 k-points) on 4 vCPUs (AMD EPYC), summing to 39 s.", "r²SCAN relaxation (8 atoms, 147 k-points, 6 steps): 22 s on 4 vCPUs (AMD EPYC).", "r²SCAN single point with band energies, 2 runs (8 atoms, 128 k-points): 9 s (bands at 3 k-points) and 19 s (bands at 91 k-points) on 4 vCPUs (AMD EPYC).", "r²SCAN+SOC single point with band energies (8 atoms, 72 k-points, bands at 8 k-points): 29 s on 4 vCPUs (AMD EPYC).", "r²SCAN+SOC single point with band energies (8 atoms, 72 k-points, with a search for the band edges over many further k-points): 16 s on 16 vCPUs (AMD EPYC).", "Together these used 13 vCPU-minutes."]}}